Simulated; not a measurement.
{"formula": "Ti2OF5", "space_group": "P3_221", "property": "relaxed structure and formation energy", "method": {"name": "r²SCAN+U (U = 1.4 eV on Ti)", "program": "dft", "known_error": "On oxides and halides with a U in our tests, it missed measured formation enthalpies by 0.03 eV per atom and volumes by 1% on average. Its competing phases and elements may have used any of our builds. Put on one zero, their energies agreed within 0.13 meV per atom in nine of ten, but about one magnetic run in fifty ended in another state."}, "notes": ["A learned potential took the relaxation's first steps, and DFT finished it. No distortion of lower symmetry was looked for, except any that an order of spins or orbitals brings, so the crystal may be unstable against one.", "The hull is built from a list of measured and predicted phases of these elements, in the same method. Most of those were relaxed by a learned potential and then loosely by DFT, which in a few left the potential's cell as it was.", "The energies of the metals with a U, and of O₂, F₂ and Cl₂, each have a shift that is fitted to measured formation enthalpies.", "In our tests on fluorides of Cr and Co, the method favoured the metal's higher valence by about 0.2 eV per metal atom, which bears on the energy above the hull.", "A label such as F1 counts that element's sites, in the structure's order.", "The formation energy is relative to Ti's fitted energy, O₂'s fitted energy and F₂'s fitted energy.", "In our tests on five chlorides and bromides, the gap in r²SCAN with a U was up to 1.5 eV too narrow. We have tested no fluoride, whose gap may be several eV too narrow.", "r²SCAN+U can choose the wrong magnetic order, or give one to a crystal that really has none.", "A U can give moments to a compound with one d electron that really has none, as it does the metal SrVO₃, and VO₂, whose ions really pair."], "caution": "Some of these results are doubtful; see the notes after them.", "values": {"formation_energy_eV_per_atom": -3.583, "energy_above_hull_meV_per_atom": 21, "band_gap_eV": 0.6, "gap_is_direct": false, "least_direct_gap_eV": 0.83, "density_g_per_cm3": 3.05, "volume_Å3_per_atom": 14.07, "magnetic_order": "ferromagnetic", "kind_of_order_is_decided_in_this_method": false, "net_moment_μB_per_formula_unit": 1.0, "dimensions_of_bonding": 3, "is_polar": false, "nearest_neighbours_Å": {"Ti–O": 1.79, "Ti–F": 1.91}, "neighbours": {"Ti": "1 O at 1.79 Å and 5 F at 1.91 to 2.07 Å [TiOF₅ octahedron, uneven bonds, angles 83 to 97°]", "O": "2 Ti at 1.79 Å (168° apart)", "F1": "2 Ti at 1.97 Å (153° apart)", "F2": "2 Ti at 1.91 and 2.07 Å (164° apart)", "F3": "2 Ti at 1.96 and 1.97 Å (160° apart)"}, "shortest_distances_of_other_pairs_Å": {"Ti–Ti": 3.56}, "lowest_mixture_of_other_formulas": [{"formula": "TiF3", "space_group": "C2/c", "share_of_atoms": 0.5, "formation_energy_eV_per_atom": -3.682, "structure_is_from": "the Materials Project"}, {"formula": "TiOF2", "space_group": "P3_121", "share_of_atoms": 0.5, "formation_energy_eV_per_atom": -3.525, "structure_is_from": "our own calculations"}], "energy_above_that_mixture_meV_per_atom": 21, "lower_form_from_the_search_of_magnetic_orders": {"space_group": "C2", "cell": {"a": 9.476, "b": 5.345, "c": 13.081, "beta": 90.79}, "sites": [["Ti", "4c", 0.0108, 0, 0.7409], ["Ti", "4c", 0.1529, 0.5169, 0.078], ["Ti", "4c", 0.1657, 0.5294, 0.5841], ["O", "2a", 0, 0.5792, 0], ["O", "4c", 0.0742, 0.8121, 0.6473], ["F", "2b", 0, 0.4318, 0.5], ["F", "4c", 0.0775, 0.2305, 0.1442], ["F", "4c", 0.0969, 0.7401, 0.1907], ["F", "4c", 0.0996, 0.3099, 0.6959], ["F", "4c", 0.1597, 0.0996, 0.331], ["F", "4c", 0.1624, 0.956, 0.8372], ["F", "4c", 0.236, 0.7154, 0.4712], ["F", "4c", 0.2396, 0.301, 0.9753]]}}, "structure": {"cell": {"a": 5.374, "c": 13.504}, "sites": [["Ti", "6c", 0.0156, 0.3227, 0.0788], ["O", "3a", 0.867, 0, "2/3"], ["F", "3b", 0.7703, 0, "1/6"], ["F", "6c", 0.1223, 0.681, 0.5067], ["F", "6c", 0.2372, 0.6831, 0.0039]], "relaxed_in": "r²SCAN+U (U = 1.4 eV on Ti)", "before_relaxation": {"source": "a guess, made by putting other elements into another crystal's structure, and relaxing or resizing it with learned potentials", "space_group": "P3_221", "cell": {"a": 5.466, "c": 13.366}, "sites": [["Ti", "6c", 0.0235, 0.3287, 0.0784], ["O", "3a", 0.824, 0, "2/3"], ["F", "3b", 0.8343, 0, "1/6"], ["F", "6c", 0.1666, 0.6616, 0.5031], ["F", "6c", 0.1744, 0.6768, 0.0013]]}}, "notes_on_the_results": {"notes": ["Another state ties with parallel spins, which are shown by convention.", "Through its 1 O and 5 F, Ti shares corners with 6 Ti (Ti–O/F–Ti 153 to 168°).", "The search of magnetic orders also led to another form, with space group C2 and 13.80 Å³ per atom, which is 5 meV per atom lower. That form is ferromagnetic, with moments of up to 0.65 μB within atomic spheres.", "Neighbours in that form: Ti1 and Ti2 have 1 O at 1.70 to 1.79 Å and 5 F at 1.90 to 2.12 Å [TiOF₅ octahedron, uneven bonds, angles 81 to 98°]. Ti3 has 5 F at 1.91 to 2.06 Å and 1 O at 1.93 Å [TiF₅O octahedron, angles 86 to 95°]. O1 has 2 Ti at 1.79 Å (159° apart). O2 has 2 Ti at 1.70 and 1.93 Å (159° apart). F1, F2, F3, F4, F5, F6, F7 and F8 have 2 Ti at 1.90 to 2.12 Å (149 to 162° apart). The shortest Ti–Ti distance is 3.52 Å.", "The other values and the later notes are of the crystal, and not of that form.", "Another structure of this formula, one built by analogy with a form of V₂OF₅, in space group P2_1, lies 11 meV per atom below the crystal. That structure has a formation energy of −3.594 eV per atom and 13.9 Å³ per atom, and is listed with 24 atoms in its primitive cell. On its own mesh of k-points, that structure's gap is 0.9 eV in r²SCAN+U (a full calculation may find another magnetic order, and a gap that differs by about 1 eV).", "The magnetic order is undecided, since the lowest states are too close to rank with confidence.", "The gap depends on the order: in r²SCAN+U and on the same k-points, another state, with opposed spins and no net moment, has no gap.", "Occupations of the d shells' natural orbitals, out of 1 for each spin, with U = 1.4 eV on Ti: Ti, majority 0.64, 0.24, 0.19, 0.16, 0.10 and minority 0.23, 0.18, 0.14, 0.11, 0.09.", "The band gap is indirect, from L to Γ. Both edges of the gap belong to the majority spin. The least direct gap within one spin lies at Γ."]}, "run_times": {"relaxation_and_ground_state": ["The learned potential PET-MAD, first guess at the structure, which DFT may not use (24 atoms): 14 s on 4 vCPUs (AMD EPYC).", "r²SCAN+U single point, 3 runs (24 atoms): from 15 s (72 k-points, light settings) to 25 s (36 k-points, spin-polarised) on 4 vCPUs (AMD EPYC), summing to 58 s.", "r²SCAN+U single point, 20 runs (spin-polarised): from 10 s (24 atoms, 72 k-points, light settings) to 5.8 min (48 atoms, 200 k-points) on 16 vCPUs (AMD EPYC), summing to 25 min.", "r²SCAN+U search for the lowest filling of the orbitals, 2 runs (spin-polarised, light settings): 3.1 min (24 atoms, 9 k-points) and 7.1 min (48 atoms, 4 k-points) on 4 vCPUs (AMD EPYC).", "r²SCAN+U relaxation, 3 runs (spin-polarised): from 23 s (24 atoms, 81 k-points, 10 steps) to 7.8 min (48 atoms, 60 k-points, 19 steps) on 16 vCPUs (AMD EPYC), summing to 13 min.", "r²SCAN+U single point, 10 runs (spin-polarised, light settings): from 32 s (24 atoms, 72 k-points) to 8.8 min (48 atoms, 36 k-points) on 16 vCPUs (AMD EPYC), summing to 33 min.", "r²SCAN+U single point with band energies, 2 runs (24 atoms, 400 k-points, spin-polarised): 39 s (bands at 11 k-points) and 48 s (bands at 57 k-points) on 16 vCPUs (AMD EPYC).", "Together these used 20 vCPU-hours."]}}